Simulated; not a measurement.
{"series": "The resistance of grain boundaries in TiB2 (AlB2 type): symmetric tilt about [1-100]", "what_changes": "the tilt angle, which is 0° on (0001). A member keeps its usual name, which may be another description of the same boundary.", "about": "These values are gathered from the members' own records, and the series may have further members that aren't given here. A pair of members is compared in the methods that have both. The methods disagree on it if two put it in opposite orders, each by more than any stated margin, and it's otherwise too close to tell if one is within that margin. Signs are counted likewise. A percentage is null where the mean size is within the margin. Agreement between methods doesn't show that they're right.", "quantities": [{"quantity": "the specific resistance at 300 K, in fΩ m²", "methods_and_checks": ["Landauer transmission from plane-wave DFT, in r²SCAN, PBEsol and LAK (the meta-GGA of Lebeda, Aschebrock and Kümmel), across one flat, ordered boundary that r²SCAN relaxed from potentials' proposals. The resistance leaves out the perfect crystals' ballistic one. We found no usable measurement of the resistance of a boundary or fault in such a compound. On elemental metals' clean boundaries this method missed its lab check, as in earlier studies, since real polycrystals resisted up to several times as much."], "members": [{"member": "(11-24)[1-100] symmetric tilt boundary, at 56°", "note": "Few or none of the search's random starts led straight to this form, so a lower one may well exist.", "r²SCAN": 5.51, "PBEsol": 5.55, "LAK": 5.36}, {"member": "(11-23)[1-100] symmetric tilt boundary, at 71°", "r²SCAN": 5.63, "PBEsol": 5.79, "LAK": 5.47}, {"member": "(11-22)[1-100] symmetric tilt boundary, at 94°", "r²SCAN": 4.37, "PBEsol": 4.34, "LAK": 4.05}, {"member": "(11-21)[1-100] symmetric tilt boundary, at 130°", "r²SCAN": 3.45, "PBEsol": 3.49, "LAK": 3.45}, {"member": "(22-41)[1-100] symmetric tilt boundary, at 154°", "r²SCAN": 2.97, "PBEsol": 2.98, "LAK": 2.84}], "agreement": {"margin": 0.02, "all methods": {"on_each_member's_sign": {"agree": 5, "disagree": 0}, "on_each_pair's_order": {"agree": 10, "disagree": 0}}, "PBEsol against r²SCAN": {"on_each_member's_sign": {"agree": 5, "disagree": 0}, "on_each_pair's_order": {"agree": 10, "disagree": 0}, "mean_difference": 0.044, "mean_absolute_difference_as_percent_of_the_mean_size": 1.3, "mean_absolute_difference_in_changes_between_members_as_percent_of_their_mean_size": 5.6}, "LAK against r²SCAN": {"on_each_member's_sign": {"agree": 5, "disagree": 0}, "on_each_pair's_order": {"agree": 10, "disagree": 0}, "mean_difference": -0.152, "mean_absolute_difference_as_percent_of_the_mean_size": 3.5, "mean_absolute_difference_in_changes_between_members_as_percent_of_their_mean_size": 9.1}}}]}